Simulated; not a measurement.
{"formula": "Ag2NiRhF8", "space_group": "P2/m", "property": "lattice thermal conductivity", "of": {"temperature_K": 600}, "method": {"name": "the phonons' Boltzmann equation with three-phonon, four-phonon and isotope scattering but none by electrons or spins, and wave-like tunnelling between branches, on forces from r²SCAN+U", "program": "The DFT code, phono3py 4.13 and FourPhonon 1.3, with our own scripts for the force constants", "known_error": "In our tests near 300 K, some in PBEsol, crystals that were too anharmonic for this method or had imaginary modes came out at 0.3 to 4 times the measured value."}, "notes": ["The crystal is taken as perfectly ordered, and any mixing of its elements on one kind of site, as in a solid solution, would usually lower the conductivity, and greatly if their masses differ widely.", "The forces are those of the ferromagnetic state that was calculated, at 0 K. Heat that the spins carry is left out, and so is their scattering of phonons. That scattering would lower the lattice's part, above all where the spins are disordered. In r²SCAN+U the crystal has no gap, or one of under 0.1 eV. Heat that electrons carry, which is most of a good metal's, is left out, and so is their scattering of phonons. In our test, InAs, InSb and black phosphorus, whose calculated gaps are under 0.1 eV, came within 13% of their measured conductivities. Cu, TiC and θ-TaN came within 15% of the lattice's part in published calculations that have that scattering, but W was 4 times as high. Al was about 2 to 3.5 times as high as published even without it. TiN, HfN, TaC and NbC, which were checked for their high values, were 4 to 9 times as high as published lattice parts.", "An element's sites are numbered in the order in which the structure lists them.", "The supercells' electrons are smeared by 0.2 eV, which weakens any anomaly that comes from the Fermi surface.", "Wavevectors q are in the reciprocal axes of the conventional cell.", "The remaining notes are on the crystal's structure and ground state.", "r²SCAN+U can choose the wrong magnetic order, or give one to a crystal that really has none."], "caution": "Some of these results are doubtful; see the notes after them.", "values": {"conductivity_W_per_m_K": null}, "structure": {"cell": {"a": 5.046, "b": 6.337, "c": 5.2, "beta": 93.19}, "sites": [["Ag", "2i", 0, 0.2412, 0], ["Ni", "1g", 0.5, 0, 0.5], ["Rh", "1h", 0.5, 0.5, 0.5], ["F", "2m", 0.2605, 0, 0.1993], ["F", "2n", 0.25, 0.5, 0.1967], ["F", "4o", 0.3049, 0.2586, 0.6419]], "relaxed_in": "r²SCAN+U (U = 2.4 eV on Ni)", "starting_structure": "a calculated one from the Alexandria database"}, "ground_state": {"method": "r²SCAN+U", "program": "dft", "energy_above_hull_meV_per_atom": 40, "magnetic_order": "ferromagnetic", "kind_of_order_is_decided_in_this_method": false}, "notes_on_the_results": {"notes": ["The conductivity isn't settled, since at 600 K the calculated widths of its phonons are on average 18.0% of their frequencies, counting none as over 100%, and we trust this perturbation theory only up to 8%. Without four-phonon scattering, whose calculated rates are unsure once they are so high, the mean width would be 10.6%. The fitted force constants give no imaginary phonon.", "The solution itself came to 1.06 W/(m K), as a mean over directions. That and the figures below may be far off, and count as no values. In our tests, crystals that were too anharmonic mostly came out at 0.4 to 0.9 times their measured conductivities, but CuI at 4 times. The force constants were fitted to the forces in 118 randomly displaced supercells, without the long-range forces of Born charges, which need a gap.", "By direction, the solution came to 0.77 W/(m K) along a, 1.47 along b and 0.90 along c, and its principal values are 0.53, 1.18 and 1.47. The lowest lies 38° from a.", "The heat capacity is 2.88 MJ/(m³ K). In displacements as large as classical thermal motion's, the cubic forces are 29% of the harmonic ones. The strongest bonds set that figure, which says little of a loosely held atom. Over all the modes, most of which carry little heat, the phonons' widths are on average 18.0% of their frequencies, and would be 10.6% without four-phonon scattering. Four-phonon collisions make 33% of the scattering of those that carry the heat.", "Half of the heat is carried by phonons below 47 cm⁻¹, and nine tenths below 236, in a spectrum that reaches 512 and whose widest gap runs from 382 to 416. Half is carried by free paths of over 1.4 nm, in modes that hold 3.0% of the heat capacity. Half is carried by phonons that are faster than 2.1 km/s, and half by those that live longer than 0.68 ps. These medians follow whichever modes still carry the heat, so more scattering can raise them. Those figures are of the mean over directions. In the worst one, half of the heat is carried by modes that hold 0.30% of the heat capacity, and the carriers' velocities have a median component that way of 2.3 km/s, and their lifetimes a median of 1.3 ps. In the best, those are 3.1%, 1.8 km/s and 0.45 ps.", "By frequency, in steps of 50 cm⁻¹ from zero, the shares of the heat are 52, 21, 10, 3, 7 and 5%, with 4% above 300. By branch, counted from the lowest at each wavevector, the first 6 carry 31, 22, 7, 5, 3 and 2%, and the other 30 together 31%.", "These are the 8 modes with the largest shares of the heat on this mesh of 891 wavevectors, each with its number of equivalent wavevectors, its frequency, speed and lifetime, and their joint share: branch 1 at q = (1/11, 0, 0), ×2, 9 cm⁻¹, 2.1 km/s, 23 ps, 1.9%; branch 1 at q = (0, 0, 1/9), ×2, 13 cm⁻¹, 2.2 km/s, 17 ps, 1.8%; branch 2 at q = (0, 1/9, 0), ×2, 13 cm⁻¹, 2.2 km/s, 18 ps, 1.6%; branch 2 at q = (1/11, 0, 0), ×2, 14 cm⁻¹, 3.4 km/s, 6.6 ps, 1.4%; branch 1 at q = (1/11, 1/9, 0), ×4, 14 cm⁻¹, 2.8 km/s, 5.4 ps, 1.3%; branch 1 at q = (1/11, 1/9, −1/9), ×4, 14 cm⁻¹, 2.0 km/s, 8.1 ps, 1.0%; branch 2 at q = (0, 1/9, 1/9), ×4, 19 cm⁻¹, 2.6 km/s, 3.7 ps, 0.9%; branch 2 at q = (1/11, 1/9, −1/9), ×4, 25 cm⁻¹, 3.1 km/s, 2.8 ps, 0.9%. The modes nearest Γ also stand for the longer waves that the mesh misses, so their shares, and those of the lowest frequencies, depend on the mesh. The four-phonon rates are sampled at random, so the lifetime and share of a mode that is scattered mostly that way can be far off.", "It would be 32% higher without four-phonon scattering, the same with one isotope of each element, and 1% lower by relaxation times, which treat every collision as resisting the flow. Tunnelling between modes gives 50% of it, or 0.53 W/(m K), which is left out of the shares of the heat above. Our own correction for the longest sound waves, which phono3py's mesh samples poorly, gives 3% of the conductivity. In grains of 100 nm, whose walls scatter every phonon, it is 1.03 W/(m K), or 97% as much. That includes 0.53 W/(m K) of tunnelling, which was calculated again with the walls' scattering added to the modes' widths. Of the heat in those grains, tunnelling aside, half is carried below 50 cm⁻¹ and nine tenths below 241, and the lowest three branches carry 58%. With tunnelling, the conductivity within such a grain is 0.75 W/(m K) along a, 1.44 along b and 0.87 along c. Tunnelling isn't calculated again for the mean values without four-phonon scattering and with one isotope of each element, but is held at 0.53 W/(m K).", "By the fitted force constants, the lowest optical mode at Γ is 58 cm⁻¹, with 100% of its kinetic energy on F (38% on F3 and 32% on F2); and the lowest mode of the waves that double the cell, at q = (1/2, 0, 1/2), is 19 cm⁻¹, moving the atoms mostly along b, with 45% of its kinetic energy on Ag, 27% on F (13% on F3), 18% on Rh and 11% on Ni. Under 40 cm⁻¹ the fit can be off by tens of cm⁻¹, and can hide a weak instability. A mode can be low because its atoms are heavy, so these shares needn't show which atom is held most loosely.", "At 600 K its phonons are strongly damped. Heat then also shifts their frequencies, which is left out, and can change the value by a third or more.", "A separate calculation of its harmonic spectrum, by frozen waves, found no imaginary mode at its own wavevectors.", "The remaining notes are on the crystal's structure and ground state.", "The magnetic order is undecided, since the lowest states are too close to rank with confidence.", "The crystal comes out as a metal with its U, which suits insulators: a U favours moments, and an order of charges or orbitals that would open a gap can be missed."]}, "run_times": {"this_property": ["Drawing of randomly displaced supercells: 2 s on 4 vCPUs (AMD EPYC).", "r²SCAN+U single point, 122 runs (spin-polarised): from 28 s (36 atoms, 36 k-points) to 4.7 min (60 atoms, 60 k-points) on 16 vCPUs (AMD EPYC), summing to 2.7 h.", "phono3py and FourPhonon, phonon Boltzmann transport with three-phonon scattering and randomly sampled four-phonon processes, after a fit of force constants to given forces (12 atoms, 891 three-phonon q-points): 8.4 min on 16 vCPUs (AMD EPYC).", "Together these used 46 vCPU-hours."]}}